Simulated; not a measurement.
{"formula": "Mg2IrSn", "space_group": "P6_3/mmc", "property": "electric field gradients and quadrupole couplings", "method": {"name": "r²SCAN", "program": "dft", "known_error": "These runs use's own PAW data, which differ from the ground state's."}, "notes": ["The gradients are for atoms at rest. Vzz is the tensor's principal value of largest size. A coupling is the size of eQVzz/h, for the isotope's tabulated quadrupole moment Q (Stone, IAEA, INDC(NDS)-0833, 2021).", "Spin–orbit coupling is left out, which can move the gradients at and beside Ir and Sn. In our tests it moved some heavy elements' by next to nothing, and Bi's in Bi₂Se₃ by over half."], "caution": "Some of these results are doubtful; see the notes after them.", "values": {"sites": {"Mg": {"Vzz_1e21_V_per_m2": -0.99, "asymmetry": 0.0, "isotope": "25Mg", "quadrupole_coupling_size_MHz": 4.79, "highest_NQR_line_MHz": 1.44}, "Ir": {"Vzz_1e21_V_per_m2": -5.75, "asymmetry": 0.0, "Vzz_axis": "along c (towards a neighbouring Mg)", "isotope": "191Ir", "quadrupole_coupling_size_MHz": 114, "highest_NQR_line_MHz": 56.8}, "Sn": {"Vzz_1e21_V_per_m2": 31.0, "asymmetry": 0.0}}}, "structure": {"cell": {"a": 4.533, "c": 8.618}, "sites": [["Mg", "4f", "1/3", "2/3", 0.576], ["Ir", "2c", "1/3", "2/3", 0.25], ["Sn", "2b", 0, 0, 0.25]], "relaxed_in": "r²SCAN", "starting_structure": "a calculated one from the Open Quantum Materials Database"}, "ground_state": {"method": "r²SCAN", "program": "dft", "energy_above_hull_meV_per_atom": 0, "magnetic_order": "none"}, "notes_on_the_results": {"notes": ["At Ir, a coarser mesh of k-points changes the gradient by 15%.", "By Löwdin's projections in the DFT code, Ir's d orbitals hold 8.53 electrons, and dxy + dx²−y² − (dxz + dyz)/2 − dz² is −0.11, with z along the axis of Vzz. These counts move charge from anions to cations, so they compare only between sites with like neighbours, and to about 0.03 electron. A positive imbalance makes Vzz more positive, but uneven p orbitals, which aren't counted, often outweigh it.", "The gradient at Ir is less sure than the known error says.", "At Mg and Sn, a coarser mesh of k-points may change the gradient by up to a quarter, or by 0.04 × 10²¹ V/m² where it is small."]}, "run_times": {"this_property": ["r²SCAN single point with electric field gradients (8 atoms, 3,240 k-points): 1.8 min on 4 vCPUs (Intel Xeon).", "r²SCAN single point with electric field gradients on a coarser k-mesh as a check (8 atoms, 1,568 k-points): 27 s on 4 vCPUs (Intel Xeon).", "r²SCAN single point (8 atoms, 726 k-points): 17 s on 4 vCPUs (AMD EPYC).", "Together these used 9.9 vCPU-minutes."]}}